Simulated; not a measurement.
{"formula": "Mg2CdZn2S5", "space_group": "I-4m2", "property": "piezoelectric response", "method": {"name": "r²SCAN, from the Berry phases and stresses of strained cells, the Born charges and the vibrations at Γ, at 0 K", "program": "dft", "known_error": "In our tests of r²SCAN on three crystals like wurtzite, d₃₃ was 2 to 20% from the measured one, and a soft crystal's coefficients, or those whose electrons' and atoms' parts largely cancel, can be much further off."}, "notes": ["The coefficients are the independent ones of one domain, in Voigt's notation, with x along a and y in the plane of a and b. e is for a held strain, and d for a free crystal.", "The remaining notes are on the crystal's structure and ground state.", "The gap in r²SCAN is typically 20 to 30% too narrow, by our tests."], "structure": {"cell": {"a": 3.943, "c": 28.148}, "sites": [["Mg", "4e", 0, 0, 0.3931], ["Cd", "2a", 0, 0, 0], ["Zn", "4e", 0, 0, 0.2041], ["S", "2c", 0, 0.5, 0.25], ["S", "4f", 0, 0.5, 0.0562], ["S", "4f", 0, 0.5, 0.6581]], "relaxed_in": "r²SCAN", "starting_structure": "a calculated one, made by putting other elements into a structure from the Materials Project or the Crystallography Open Database and relaxing it with the learned potential PET-OMat"}, "values": {"largest_longitudinal_e_C_per_m2": 0.3, "largest_longitudinal_d_pC_per_N": 4.4, "largest_shear_d_pC_per_N": 8.5, "size_of_hydrostatic_d_pC_per_N": 0.0, "largest_longitudinal_g_mV_m_per_N": 62.5, "largest_thickness_coupling_k2_percent": 1.1, "largest_shear_thickness_coupling_k2_percent": 3.3, "largest_clamped_film_e31f_C_per_m2": 0.29, "largest_harvesting_figure_GPa": 1.2, "e_C_per_m2": {"e15": -0.28, "e31": -0.22}, "d_pC_per_N": {"d15": -8.5, "d31": -2.9}, "elastic_constants_GPa": {"C11": 108, "C12": 34.0, "C13": 57.2, "C33": 88.4, "C44": 32.8, "C66": 13.9}}, "ground_state": {"method": "r²SCAN", "program": "dft", "energy_above_hull_meV_per_atom": 26, "magnetic_order": "none"}, "notes_on_the_results": {"notes": ["The longitudinal e is largest in size along (x, y, z) = (0.82, 0.00, 0.58), at −0.30 C/m². Of that, +0.63 comes from the electrons with the atoms held, and −0.93 from the atoms' shifts.", "A plate's most nearly longitudinal thickness vibration has a coupling k² of up to 1.1%, with the plate's normal along (x, y, z) = (0.81, 0.00, 0.58). Along it, the static permittivity with the cell held is 7.7, and the stiffness against stretching is 112 GPa. A shear thickness vibration's k² is up to 3.3%, with the normal along a. Its motion is along (x, y, z) = (0.00, 0.00, 1.00), with an e of 0.28 C/m² in size and a stiffness at zero field of 32.8 GPa. The static permittivity along that normal is 7.9.", "In a film that its substrate holds in the plane, the transverse coefficient e₃₁,f, which is the charge on its faces for a stretch in the plane, is up to 0.29 C/m² in size, with the film's normal along (x, y, z) = (0.81, 0.00, 0.58). With that normal, e₃₁,f is +0.29 C/m² for a stretch along (x, y, z) = (−0.58, 0.00, 0.81), against +0.25 for one across that. Of the +0.29, −0.57 comes from the electrons with the atoms held, and +0.86 from the atoms' shifts. The harvesting figure e₃₁,f²/ε is up to 1.2 GPa, with the normal along (x, y, z) = (0.81, 0.00, 0.58), where the film's relative permittivity is 7.8.", "In size, the largest longitudinal d is 4.4 pC/N, along (x, y, z) = (0.82, 0.00, 0.58). The largest voltage coefficient g of a plate with electrodes on its faces, which is d over the free crystal's permittivity, both along its normal, is 62.5 mV m/N, along (x, y, z) = (0.81, 0.00, 0.58). The largest shear coefficient of any cut is 8.5 pC/N in size, with the field along a, and the shear in a plane that contains the field. The crystal isn't polar, so an equal pressure on all sides gives no polarisation."]}, "run_times": {"this_property": ["r²SCAN DFPT Γ-point phonons, permittivity and Born charges with their ground state (10 atoms, 81 k-points, further k-points of its own for the field's response): 95 s on 4 vCPUs (Intel Xeon Platinum 8488C).", "r²SCAN single point with Berry-phase polarisation, 3 runs (10 atoms, 7×7×7 k-mesh): 51 to 75 s each on 4 vCPUs (AMD EPYC), summing to 3.0 min.", "r²SCAN single point with Berry-phase polarisation, 2 runs (10 atoms, 7×7×7 k-mesh): 26 to 54 s each on 16 vCPUs.", "Together these used 40 vCPU-minutes."]}}